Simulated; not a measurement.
{"formula": "K3PtHS2O6Cl2", "space_group": "Cmc2_1", "property": "refractive index and optical absorption", "method": {"name": "r²SCAN by independent particles, moved to HSE06's gap, without excitons, local fields, phonons or spin–orbit coupling", "program": "dft", "known_error": "In our tests on 54 crystals with direct gaps over 1.2 eV, it missed the refractive index measured below the gap by 3% on average, while Abbe numbers were about a quarter too high, and absorption near the edge was often only half the measured."}, "notes": ["If p, d or f levels of Pt form a band edge, spin–orbit coupling mixes them, which can brighten a weak or forbidden transition, though not one that parity forbids, and can shrink the spread between polarisations.", "If this gap lies between the filled and the empty d levels of Pt, excitations within that shell can absorb light far below it.", "The onsets share the error of HSE06's gap. We have no test on such crystals, and in our tests on nine compounds of Pd, Pt or Ir without moments, none an oxide, fluoride or chloride, HSE06 missed the measured gap by 0.3 eV on average, either way.", "Coordinates of k are in the reciprocal axes of the conventional cell.", "The remaining notes are on the crystal's structure and ground state.", "In our tests on compounds of Rh, Ir, Pd, Pt or Au with oxygen or a halogen, the gap in r²SCAN was typically 30 to 50% narrower than HSE06's, which may itself be too wide.", "With spin–orbit coupling a gap in r²SCAN is usually too narrow, so it needn't be nearer the real one than the gap without."], "caution": "Some of these results are doubtful; see the notes after them.", "values": {"refractive_index_at_long_wavelengths": 1.72, "electronic_permittivity": 2.96, "refractive_index_at_589_nm": 1.75, "refractive_index_at_589_nm_by_polarisation": {"along a": 1.83, "along b": 1.72, "along c": 1.71}, "birefringence_at_long_wavelengths": 0.105, "birefringence_at_589_nm": 0.12, "abbe_number": 31, "onset_of_direct_absorption_at_1_per_μm_eV": 4.77, "onset_above_band_gap_eV": 0.18, "onset_of_direct_absorption_at_10_per_μm_eV": 4.87, "direct_absorption_at_589_nm_per_μm": 0, "efficiency_of_an_ideal_solar_cell_0.5_μm_thick_by_direct_absorption_percent": 0.0}, "structure": {"cell": {"a": 15.078, "b": 10.445, "c": 7.046}, "sites": [["K", "4a", 0, 0.1244, 0], ["K", "8b", 0.2211, 0.3582, 0.1835], ["Pt", "4a", 0, 0.2472, 0.5341], ["H", "4a", 0, 0.4883, 0.7551], ["S", "8b", 0.1093, 0.3505, 0.6858], ["Cl", "8b", 0.1107, 0.1188, 0.3779], ["O", "8b", 0.0789, 0.4836, 0.7488], ["O", "8b", 0.131, 0.2746, 0.8572], ["O", "8b", 0.189, 0.3703, 0.5697]], "relaxed_in": "r²SCAN", "starting_structure": "a measured one from the Crystallography Open Database"}, "ground_state": {"method": "r²SCAN", "program": "dft", "energy_above_hull_meV_per_atom": 46, "magnetic_order": "none"}, "notes_on_the_results": {"notes": ["Every transition is moved up by 1.00 eV, which makes the least direct gap 4.61 eV, as in HSE06. The band gap in HSE06 is 4.59 eV, and without phonons nothing is absorbed between the two.", "The transition across r²SCAN's least direct gap, at the zone-boundary point k = (1, 0, 0), is forbidden or nearly so: its Kane energy 2|p|²/m is under 0.01 eV. The first transition at that point whose mean Kane energy is 1 eV or more lies 1.06 eV higher.", "Some polarisation reaches 1 per μm at 4.72 eV, and at 5.14 eV all of them do, a spread of 0.42 eV. By axis, it is first reached at 4.72 eV along a, 5.07 eV along b and 4.97 eV along c.", "Up to 12 eV, the mean ε₂, smoothed, has 5 peaks, of which the lowest in energy and the most prominent are 1.5 at 5.0 eV, 4.7 at 5.9 eV, 3.7 at 6.7 eV and 2.5 at 9.5 eV.", "Spin–orbit coupling, which is left out, narrows the least direct gap by 0.14 eV, and may move the onsets by as much."]}, "run_times": {"this_property": ["HSE06 single point with band energies (30 atoms, 12 k-points, bands at 3 k-points): 50 s on 16 vCPUs (AMD EPYC).", "r²SCAN single point with independent-particle optics, 2 runs (30 atoms, 36 k-points): 93 s (1 k-point for the optics, 69 empty bands) and 24 min (119 empty bands) on 4 vCPUs (AMD EPYC).", "Together these used 1.9 vCPU-hours."]}}